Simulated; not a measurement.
{"formula": "BaAl2Si2O8", "space_group": "P-3", "property": "dielectric response", "method": {"name": "r²SCAN perturbation theory, at 0 K", "program": "dft", "known_error": "In our tests against measurements, in r²SCAN, electronic permittivities of main-group and closed-shell compounds were typically 4% too high (65 crystals), and static ones under 20 were 4% off (85, mostly measured at room temperature)."}, "notes": ["The indices and the reflectance, at normal incidence, hold well below the gap and above the vibrations, and the polarisability is by Clausius and Mossotti's relation. A single permittivity is a mean over directions, and the single index and the reflectance follow from the mean electronic permittivity. The principal indices are listed lowest first, and the birefringence is their spread.", "Tensors have x along a and y in the plane of a and b, and a Born tensor is that of the atom at its site's listed position, with a row for each direction of the field. An element's sites are numbered in the structure's order.", "The listed frequencies are harmonic, at Γ and transverse, with each degenerate set given once. Stability away from Γ wasn't calculated.", "The remaining notes are on the crystal's structure and ground state.", "The gap in r²SCAN is typically 20 to 30% too narrow, by our tests."], "structure": {"cell": {"a": 5.297, "c": 7.826}, "sites": [["Ba", "1a", 0, 0, 0], ["Al", "2d", "1/3", "2/3", 0.2953], ["Si", "2d", "1/3", "2/3", 0.7157], ["O", "2d", "1/3", "2/3", 0.5129], ["O", "6g", 0.0112, 0.4381, 0.7923]], "relaxed_in": "r²SCAN", "starting_structure": "a calculated one from the Materials Project"}, "values": {"static_permittivity": 7.3, "electronic_permittivity": 2.49, "ionic_permittivity": 4.82, "refractive_index": 1.58, "principal_refractive_indices": [1.575, 1.575, 1.582], "birefringence": 0.007, "reflectance_below_the_gap": 0.05, "electronic_polarisability_Å3_per_formula_unit": 15.1, "static_permittivity_tensor": [[7.94, 0, 0], [0, 7.94, 0], [0, 0, 6.03]], "electronic_permittivity_tensor": [[2.48, 0, 0], [0, 2.48, 0], [0, 0, 2.5]], "born_charges_e": [{"site": "Ba", "mean": 2.65, "tensor": [[2.69, 0.02, 0], [-0.02, 2.69, 0], [0, 0, 2.56]]}, {"site": "Al", "mean": 2.66, "tensor": [[2.62, -0.02, 0], [0.02, 2.62, 0], [0, 0, 2.74]]}, {"site": "Si", "mean": 3.05, "tensor": [[3.0, -0.02, 0], [0.02, 3.0, 0], [0, 0, 3.15]]}, {"site": "O1", "mean": -1.7, "tensor": [[-1.16, 0.01, 0], [-0.01, -1.16, 0], [0, 0, -2.8]]}, {"site": "O2", "mean": -1.78, "tensor": [[-2.1, -0.42, -0.04], [-0.44, -1.77, 0.26], [-0.05, 0.27, -1.46]]}], "infrared_active_frequencies_cm-1": [85, 107, 202, 202, 355, 457, 565, 619, 666, 928, 979, 1177], "permittivity_that_each_adds": [2.41, 0.74, 0.14, 0.03, 0.2, 0.43, 0.21, 0.08, 0.09, 0.37, 0.0, 0.12], "other_optical_frequencies_cm-1": [102, 186, 194, 296, 389, 404, 476, 678, 809, 930, 959, 1125], "highest_polar_longitudinal_frequency_cm-1": 1264}, "measured": ["Measured on BaAl2Si2O8 (celsian, C2/c): refractive index 1.59 (at 589 nm, single value for birefringent crystal).", "Measured on BaAl2Si2O8 (celsian, C2/c): refractive index 1.59 (at 589 nm, single listed value).", "Measured on BaAl2Si2O8 (celsian, C2/c): size of the birefringence 0.01 (at 589 nm).", "Measured on BaAl2Si2O8 (phase not stated): static permittivity 6.36 (ceramic, microwave frequency).", "Measured on BaAl2Si2O8 (celsian, C2/c): static permittivity 6.5 (ceramic)."], "ground_state": {"method": "r²SCAN", "program": "dft", "energy_above_hull_meV_per_atom": 0, "magnetic_order": "none"}, "notes_on_the_results": {"notes": ["Of the 4.82 that the ions add to the mean permittivity, 2.41 comes from the vibration at 85 cm⁻¹ (kinetic energy 63% Ba and 22% O), 0.74 from that at 107 cm⁻¹ (49% Ba and 42% O) and 0.43 from that at 457 cm⁻¹ (66% O, 17% Si and 16% Al). The polar vibrations' mean frequency, weighted by what each adds and taken over inverse squares, is 109 cm⁻¹.", "The lowest optical vibration's kinetic energy is 63% Ba and 22% O, and the highest one's 77% O and 18% Si.", "The structure's symmetry forbids piezoelectricity."]}, "run_times": {"this_property": ["r²SCAN DFPT Γ-point phonons, permittivity and Born charges with their ground state (13 atoms, 48 k-points, 48-point k-mesh for the density and further k-points of its own for the field's response): 13 s on 16 vCPUs (AMD EPYC)."]}}